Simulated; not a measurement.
{"formula": "Rb3Ac2BiS6", "space_group": "C2/m", "property": "electric field gradients and quadrupole couplings", "method": {"name": "r²SCAN+rVV10", "program": "dft", "known_error": "In our tests on 74 crystals, 83 quadrupole couplings of various elements lay typically 10% from the measured ones, and within 25% four times in five, though small ones can be far off."}, "notes": ["The gradients are for atoms at rest. Vzz is the tensor's principal value of largest size. A coupling is the size of eQVzz/h, for the isotope's tabulated quadrupole moment Q (Stone, IAEA, INDC(NDS)-0833, 2021, and for Bi arXiv:2503.19488). A site's number counts its element's sites in the structure's order. The gradients are calculated with harder PAW data than usual, which can change the gradients at elements other than Bi by about a tenth.", "Spin–orbit coupling is left out, which can move the gradients at and beside Bi. In our tests it moved some heavy elements' by next to nothing, and Bi's in Bi₂Se₃ by over half.", "The remaining notes are on the crystal's structure and ground state.", "Without spin–orbit coupling, the gap in r²SCAN+rVV10 of a compound of Pb, Bi or Po can be far wider than the real one, as it is in PbTe and Bi₂Te₃.", "With spin–orbit coupling a gap in r²SCAN+rVV10 is usually too narrow, so it needn't be nearer the real one than the gap without."], "structure": {"cell": {"a": 7.508, "b": 13.004, "c": 8.04, "beta": 108.14}, "sites": [["Rb", "2a", 0, 0, 0], ["Rb", "4g", 0, 0.3337, 0], ["Bi", "2d", 0, 0.5, 0.5], ["Ac", "4h", 0, 0.1667, 0.5], ["S", "4i", 0.2467, 0, 0.7055], ["S", "8j", 0.2295, 0.3391, 0.7059]], "relaxed_in": "r²SCAN+rVV10", "starting_structure": "a calculated one from the Alexandria database"}, "values": {"sites": {"Rb1": {"Vzz_1e21_V_per_m2": -4.75, "asymmetry": 0.25, "isotope": "87Rb", "quadrupole_coupling_size_MHz": 15.3, "highest_NQR_line_MHz": 7.75}, "Rb2": {"Vzz_1e21_V_per_m2": -4.33, "asymmetry": 0.04, "isotope": "87Rb", "quadrupole_coupling_size_MHz": 14.0, "highest_NQR_line_MHz": 7.0}, "Bi": {"Vzz_1e21_V_per_m2": -4.01, "asymmetry": 0.03, "Vzz_axis": "at 56° to its shortest bond (to S)", "isotope": "209Bi", "quadrupole_coupling_size_MHz": 40.9, "highest_NQR_line_MHz": 6.82}, "Ac": {"Vzz_1e21_V_per_m2": 16.1, "asymmetry": 0.01}, "S1": {"Vzz_1e21_V_per_m2": 6.69, "asymmetry": 0.04, "isotope": "33S", "quadrupole_coupling_size_MHz": 11.2, "highest_NQR_line_MHz": 5.61}, "S2": {"Vzz_1e21_V_per_m2": 6.68, "asymmetry": 0.05, "isotope": "33S", "quadrupole_coupling_size_MHz": 11.2, "highest_NQR_line_MHz": 5.61}}}, "ground_state": {"method": "r²SCAN+rVV10", "program": "dft", "energy_above_hull_meV_per_atom": 3, "magnetic_order": "none"}, "notes_on_the_results": {"notes": ["By Löwdin's projections, Bi's p orbital along the axis of Vzz holds 0.72 electrons, and the two across it 0.68 each on average. These counts move charge from anions to cations, so they compare only between sites with like neighbours, and to about 0.03 electron. In our tests an imbalance of under 0.2 electron followed the gradient poorly."]}, "run_times": {"this_property": ["r²SCAN+rVV10 single point with electric field gradients (12 atoms, 5×5×5 k-mesh, 800 eV cutoff): 39 s on 16 vCPUs (Intel Xeon).", "r²SCAN+rVV10 single point (12 atoms, 5×5×5 k-mesh): 23 s on 16 vCPUs (Intel Xeon).", "Together these used 17 vCPU-minutes."]}}